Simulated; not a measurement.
{"formula": "CeAuPb", "space_group": "P6_3/mmc", "property": "a calculation that gave no result", "of": {"calculation": "magnetocrystalline anisotropy", "settings": {"functional": "r2SCAN", "self-consistent": false}}, "method": {"name": "magnetocrystalline anisotropy, for the crystal as relaxed in r²SCAN", "program": "dft"}, "notes": ["The remaining notes are on the crystal's structure and ground state.", "A real form can lie above another if it is made at high pressure or temperature. DFT can also misrank two forms, as r²SCAN puts rutile above anatase, and hcp Co above bcc.", "r²SCAN leaves the 4f electron of trivalent Ce at the Fermi level, which can make an insulator a metal. A partly filled 4f shell has several states in r²SCAN, and a calculation can end in one that is up to 0.1 eV per atom above the lowest.", "r²SCAN can give a metal moments that are too large, or that the real one lacks, and can choose the wrong order."], "caution": "The crystal's structure or ground state is in some doubt; see the notes after the results.", "structure": {"cell": {"a": 4.843, "c": 7.887}, "sites": [["Ce", "2a", 0, 0, 0], ["Au", "2c", "1/3", "2/3", 0.25], ["Pb", "2d", "1/3", "2/3", 0.75]], "relaxed_in": "r²SCAN", "starting_structure": "a calculated one from the Materials Project"}, "ground_state": {"method": "r²SCAN", "program": "dft", "energy_above_hull_meV_per_atom": 109, "magnetic_order": "antiferromagnetic", "kind_of_order_is_decided_in_this_method": false}, "notes_on_the_results": {"notes": ["The anisotropy is not settled, since the spins' response to spin–orbit coupling could not be solved.", "The remaining notes are on the crystal's structure and ground state.", "The crystal lies 109 meV per atom above another structure of this formula, one built by analogy with a form of GdAuPb, in space group F-43m.", "The magnetic order is undecided, since the states that were compared may fill their orbitals differently."]}, "run_times": {"this_calculation": ["r²SCAN single point with force-theorem magnetic anisotropy, stopped by an error (12 atoms, 128 k-points, spin-polarised): 2.7 min on 16 vCPUs (AMD EPYC)."]}}